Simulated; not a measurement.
{"formula": "Na3DyY2S6", "space_group": "C2/m", "property": "band gap", "method": {"name": "HSE06, without phonons or spin–orbit coupling", "program": "our DFT code", "known_error": "In our tests on six semiconductors with 4f electrons in the core, HSE06's gap was narrower than the measured one, mostly an edge of absorption, by 0.35 eV on average and by up to 0.6."}, "notes": ["HSE06's band edges were sought on its k-mesh, at points where the ground state's bands lie at or near their edges, and where its own levels pointed to a narrower gap. So a place that symmetry doesn't fix is usually taken from those bands, and is only rough.", "Real 4f levels can lie within the gap, and absorb light below it.", "Coordinates of k are in the reciprocal axes of the conventional cell.", "The remaining notes are on the crystal's structure and ground state.", "Dy is calculated as trivalent, with its 4f electrons held in the core, so their moment and levels are left out. Its PAW file is pslibrary's, regenerated with an added f projector that was set by agreement with VASP."], "values": {"band_gap_eV": 3.24, "gap_type": "indirect", "valence_top_at": "Γ", "conduction_bottom_at": "zone-boundary point k = (0.5, 0.5, −0.5)", "least_direct_gap_eV": 3.61, "least_direct_gap_at": "near k = (0, 0.85, 0)"}, "structure": {"cell": {"a": 6.882, "b": 11.922, "c": 7.003, "beta": 109.12}, "sites": [["Na", "2a", 0, 0, 0], ["Na", "4g", 0, 0.3333, 0], ["Dy", "2d", 0, 0.5, 0.5], ["Y", "4h", 0, 0.1666, 0.5], ["S", "4i", 0.2432, 0, 0.7285], ["S", "8j", 0.2426, 0.3335, 0.7284]], "relaxed_in": "r²SCAN", "starting_structure": "a calculated one from the Alexandria database"}, "ground_state": {"method": "r²SCAN", "program": "our DFT code", "energy_above_hull_meV_per_atom": 0, "band_gap_eV": 2.69, "magnetic_order_without_4f_moments": "none"}, "run_times": {"this_property": ["Our DFT code, HSE06 single point with band energies (12 atoms, 36 k-points, bands at 4 k-points): 1.7 min on 16 vCPUs (Intel Xeon)."]}}